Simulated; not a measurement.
{"formula": "HfMo2O8", "space_group": "P-31c", "property": "point defect", "of": {"defect": "Nd on Hf's site", "site": ["Hf", "4f", "1/3", "2/3", 0.0296]}, "method": {"name": "r²SCAN+rVV10 supercell at one k-point, searched from several starting structures in PBEsol, corrected for its size, and set against HSE06's band edges, with the 4f electrons of Nd held in the core, as many as Nd³⁺ has", "program": "VASP 6.6.1, with our DFT code for the band edges and the permittivity, and pydefect 0.10.1 for the correction", "known_error": "This sort of defect wasn't checked systematically, but donors' levels deeper than 0.1 eV were 0.4 eV from measured ones on average, and anion vacancies' 0.6 eV; any level at which the 4f shell of Nd gains or loses an electron is missing, and so is any charge that needs one; formation energies were 0.5 eV off for Schottky and Frenkel pairs, nearly all in halides, and a like calculation of neutral oxygen vacancies was 0.8 eV off."}, "notes": ["Only the nearest neighbours are listed, so longer bonds may be left out.", "The remaining notes are on the crystal's structure and ground state.", "A real form can lie above another if it is made at high pressure or temperature. DFT can also misrank two forms, as r²SCAN puts rutile above anatase, and hcp Co above bcc.", "In a wide-gap oxide of Ti, V, Nb, Ta, Mo or W, the gap in r²SCAN+rVV10 is typically 0 to 15% below the measured edge of absorption, by our tests."], "caution": "Some of these results are doubtful; see the notes after them.", "structure": {"cell": {"a": 10.069, "c": 11.401}, "sites": [["Hf", "2b", 0, 0, 0], ["Hf", "4f", "1/3", "2/3", 0.0296], ["Mo", "12i", 0.0166, 0.3429, 0.6529], ["O", "12i", 0.0052, 0.1693, 0.1047], ["O", "12i", 0.0514, 0.3643, 0.8001], ["O", "12i", 0.1634, 0.4966, 0.1307], ["O", "12i", 0.1618, 0.5008, 0.5721]], "relaxed_in": "r²SCAN+rVV10", "starting_structure": "a calculated one from the Materials Project"}, "values": {"stable_charges": null, "transition_levels": null, "formation_energy_with_fermi_level_at_valence_band_top_eV": null, "formation_energy_with_fermi_level_in_mid_gap_eV": null}, "ground_state": {"method": "r²SCAN+rVV10", "program": "our DFT code", "energy_above_hull_meV_per_atom": 22, "magnetic_order": "none"}, "notes_on_the_results": {"notes": ["Charges from +1 to −1 were calculated, in a supercell of 66 atoms whose images lie 10.1 Å apart. There, at one mean-value k-point, away from Γ, VASP relaxed nine defect structures with PBEsol, and then, with r²SCAN+rVV10, the best at each charge that the defect held. A relaxation stops, often at its first step in the second functional, once it is predicted to gain under 4 meV more in the first or 8 meV in the second, and that gain is counted. One that runs out of steps may have up to 50 meV left. The size correction (after Kumagai and Oba) uses a static permittivity of 7.2 to 13.3 by axis. Of two sites it is on the one that is lowest at a charge of −1, by 0.33 eV in PBEsol. Its other charges were started only there, and on another site its levels may differ.", "The band edges are HSE06's, by our DFT code, 4.7 eV apart. Aligned by the mean electrostatic potential, HSE06's valence-band top lies 0.67 eV below r²SCAN+rVV10's, and its conduction-band bottom 0.38 eV above r²SCAN+rVV10's, whose gap is 3.62 eV with the supercell's settings. These values leave out spin–orbit coupling, which narrows the ground state's gap by 0.07 eV. Unless it is said below, a deep level stays put while those edges move, so its depth changes by that edge's shift.", "The defect's levels aren't settled, since at a charge of +1 the whole cell rearranged. Started from the same rearrangement, the perfect supercell gains nothing that matters in PBEsol, so the rearrangement is the defect's own, and reaches too far for this cell.", "The study goes on without counting those runs of the defect, so none of the numbers below is settled. That leaves no calculated state at a charge of +1, though one there may be stable. It may lie far lower, so any formation energy below may be far too high, and any charge beyond those that were calculated is a guess. As the Fermi level rises through the gap, the defect's charge goes from 0 to −1. (0/−1) lies 1.29 eV above the valence-band top and 3.38 eV below the conduction-band bottom: its hole traps itself on a pair of O that were 2.61 Å apart. That comes from the closed shell's own orbital, counted from the band edge, which avoids the self-interaction that spreads such a carrier. This level moves with that edge, so HSE06's shift is no part of its depth. A missing state could only deepen the acceptor level.", "At a charge of −1, it has 6 O at 2.33 Å, where Hf had 6 O at 2.06 Å, and lies 0.4 Å off the site. At a charge of 0 the defect has the trapped hole. It is shared by two O, which close from 2.61 to 2.22 Å and hold 48% and 32% of its orbital.", "Formation energy, not settled: 1.63 eV with the Fermi level in mid-gap (2.67 eV at the valence-band top and −0.70 eV at the conduction-band bottom), under the conditions of growth that favour the defect most, with chemical potentials, counted from the elements at 0 K, of −9.05 eV for Nd and −9.39 eV for Hf, in equilibrium with O₂ gas at 1000 K and 1 bar, solid HfO₂ from the Materials Project, solid MoO₃ and solid Nd₂Mo₃O₁₂ from the Materials Project. Where the energy is below zero, the defect would form until it had moved the Fermi level. These energies put the crystal 19 meV per atom above its competing phases of other formulas, which is within the functional's error, so it is taken as level with them, which narrows the chemical potentials' range or fixes them.", "At a charge of 0 the defect can capture an electron from the conduction-band bottom, which frees 3.38 eV. Its luminescence isn't settled, since its levels aren't, so these numbers are only for information. The atoms then move, by 4.9 amu^½ Å in mass-weighted distance, and give 1.55 eV to phonons, so the emission peaks at 1.83 eV. Of that relaxation, 0.37 eV is the correction for the cell's size, mostly for the ions' polarisation beyond it. The motion and its forces are only those within the cell. By the forces that set off that motion, the phonons' mean energy is 70 meV, and so the Huang–Rhys factor is 22. That makes the band 0.77 eV wide at half its height in the cold, and 0.83 eV at 300 K. The two states' parabolas cross 0.54 eV up, which is the classical barrier to capture without light. Any error in HSE06's gap passes into these energies.", "At a charge of +1 at least one starting structure didn't settle, or rearranged the whole cell, and is left out. The 4f electrons of Nd are held in the core, so any band edge, level or trapping that they would bring is left out.", "These further numbers aren't settled. A state at a charge of +1 isn't counted, since the whole cell rearranged. If it is counted, then by r²SCAN+rVV10's own states, at +1, 0 and −1, without the trapped one, (+1/−1) lies 1.23 eV above the valence-band top.", "The remaining notes are on the crystal's structure and ground state.", "The crystal lies 22 meV per atom above another structure of this formula, one from the Materials Project in space group C2/c."]}, "run_times": {"this_property": ["Our DFT code, r²SCAN single point (66 atoms, 12 k-points): 25 s on 4 vCPUs (AMD EPYC).", "Our DFT code, r²SCAN single point (66 atoms, 4×4×4 k-mesh): 26 s on 16 vCPUs (AMD EPYC).", "Our DFT code, r²SCAN single point with band energies, 3 runs (66 atoms): from 20 s (12 k-points, bands at 10 k-points) to 33 s (12 k-points, bands at 13 k-points) on 16 vCPUs (AMD EPYC), summing to 75 s.", "Our DFT code, HSE06 single point with band energies (66 atoms, 2×2×2 k-mesh, bands at 1 k-point): 5.0 min on 32 vCPUs (AMD EPYC).", "Our DFT code, r²SCAN DFPT Γ-point phonons, permittivity and Born charges with their ground state (66 atoms, 12 k-points, further k-points of its own for the field's response): 7.9 min on 16 vCPUs (AMD EPYC).", "pydefect, finite-size charge corrections, 15 runs: 3 to 5 s each on 4 vCPUs (AMD EPYC), summing to 51 s.", "Its runs, timed or not, include those on the perfect crystal, and any on an element, but not those behind its hull of competing phases."]}}